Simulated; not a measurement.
{"material": "amorphous Hf₀.₈Pr₀.₂O₁.₉ on GaN", "family": "amorphous insulators on GaN and silicon carbide", "design": {"channel": "GaN", "host": "Hf", "guest": "Pr", "share": 0.2, "nitrogen": 0}, "what": "one cell of amorphous Hf₀.₈Pr₀.₂O₁.₉", "formula": "Hf24Pr6O57", "method": "Quenched from the melt with the learned potential PET-MAD, which also gave the vibrations, and relaxed with its cell in r²SCAN (our DFT code). The gap with vibrations is from one snapshot, so its difference from the gap at rest is noisy. A gap is at Γ. It passes over one filled level for every 20 anions, and up to as many empty ones that are spread over fewer than ten atoms. The optical permittivity is from r²SCAN in VASP.", "check_against_measurements": {"summary": "Barriers for holes were compared with 18 photoemission values from three groups, mostly of simple oxides on GaN. A change of insulator within one group's values was 0.63 eV off, against 1.03 eV for predicting no change, but among the metal oxides alone it was hardly better than predicting no change. Barriers for electrons failed the same check (1.6 eV off, no better than no change), and oxynitrides, the interface's own dipole and the other properties are unchecked.", "properties": {"barrier for holes": {"bar": "missed, with an error in a change of 0.63 eV, where 0.5 was allowed and predicting no change gives 1.03", "least_change_taken_as_resolved": "0.65 eV"}}, "failed": {"barrier for electrons": "an error in a change of 1.63 eV, against a bar of 0.50 and 1.60 for predicting no change"}}, "known_limit": "Against 12 measured cases on GaN and SiC, ten of this method's conduction edges were within about 0.8 eV, as often high as low. MgO's was about 3 eV too low, and that of an oxide of Al and Ti 1.5 eV too high. So a change in the barrier for electrons between insulators was no better than predicting none. Where our DFT code holds a lanthanide's 4f shell in the core, it uses pslibrary's PAW files with an added f projector. That projector was set by agreement with VASP, so a repeat in VASP isn't wholly independent.", "caveats": ["The learned potential treated Pr as La. DFT has Pr with its 4f shell in the core, so the edges leave out any 4f levels.", "By our own rule, a cell is partly crystallised if its cations' strongest Bragg peak is over half a perfect crystal's. Glassy ones have 0.15 to 0.4 of it, and some lie between.", "The hybrid's gaps of these glasses can miss those of real films by about 2 eV either way. Silica's is 9.9 eV against a measured 8.9 (Afanas'ev and Stesmans, 2000), and MgO's barriers on GaN are 2.3 eV for holes and 0.1 for electrons, against a measured 1.2 and 2.8 (Supardan and colleagues, 2019)."], "quench_ps": 14.1, "partly_crystallised": false, "density_g_cm3": 8.487, "optical_permittivity_zz": 4.154, "gap_ev": {"r2scan": 4.763, "hse06": 5.807, "dielectric_dependent_pbe0": 6.469, "dielectric_dependent_pbe0_with_vibrations": 6.147}, "cations": {"Hf": {"anions_around": 6.292, "median_bond_angstrom": 2.09}, "Pr": {"anions_around": 7.167, "median_bond_angstrom": 2.514}}, "largest_force_left_ev_angstrom": 0.026, "structure_from_learned_potential": {"lattice_angstrom": [[10.644, 0.0, 0.0], [0.0, 10.644, 0.0], [0.0, 0.0, 10.644]], "sites_fractional": [["Hf", 0.0882, 0.4033, 0.52], ["O", 0.8433, 0.0939, 0.8647], ["Hf", 0.0809, 0.2029, 0.3102], ["Hf", 0.7451, 0.7634, 0.0706], ["O", 0.5882, 0.8078, 0.9652], ["Hf", 0.5404, 0.8971, 0.268], ["Pr", 0.3126, 0.15, 0.0019], ["O", 0.1094, 0.2026, 0.5088], ["O", 0.5237, 0.6641, 0.4594], ["Hf", 0.0437, 0.7143, 0.0554], ["Pr", 0.2773, 0.463, 0.8], ["O", 0.899, 0.7993, 0.5481], ["Hf", 0.5621, 0.5675, 0.3001], ["O", 0.4671, 0.9556, 0.6404], ["O", 0.5583, 0.7297, 0.7079], ["O", 0.8992, 0.8288, 0.9814], ["O", 0.4397, 0.1784, 0.5501], ["O", 0.4299, 0.5905, 0.9109], ["O", 0.433, 0.4335, 0.3711], ["Hf", 0.591, 0.5568, 0.8227], ["O", 0.7347, 0.9165, 0.184], ["Hf", 0.9285, 0.5347, 0.2877], ["O", 0.6316, 0.2074, 0.4012], ["O", 0.2644, 0.7423, 0.6455], ["O", 0.1824, 0.0123, 0.6818], ["Pr", 0.9482, 0.0464, 0.0497], ["Hf", 0.2005, 0.8807, 0.8179], ["O", 0.9894, 0.5686, 0.9386], ["O", 0.5473, 0.0888, 0.8822], ["O", 0.9255, 0.3529, 0.6259], ["O", 0.4028, 0.2834, 0.1652], ["Hf", 0.2669, 0.1708, 0.6291], ["O", 0.7567, 0.5929, 0.349], ["O", 0.6703, 0.2263, 0.6622], ["Pr", 0.7261, 0.6633, 0.5573], ["Hf", 0.0557, 0.3997, 0.0292], ["O", 0.0998, 0.553, 0.1643], ["Hf", 0.5745, 0.2271, 0.2183], ["O", 0.3892, 0.8756, 0.4002], ["O", 0.169, 0.3782, 0.3356], ["O", 0.0321, 0.5796, 0.4417], ["O", 0.0781, 0.865, 0.1749], ["O", 0.1416, 0.0083, 0.9403], ["O", 0.7714, 0.5598, 0.741], ["O", 0.2134, 0.7326, 0.9676], ["Hf", 0.4253, 0.7875, 0.566], ["Hf", 0.9351, 0.4682, 0.7822], ["O", 0.6418, 0.9183, 0.4298], ["Pr", 0.8796, 0.9057, 0.3509], ["O", 0.0851, 0.36, 0.8475], ["O", 0.267, 0.3695, 0.5895], ["O", 0.9313, 0.3498, 0.385], ["O", 0.4824, 0.4716, 0.6874], ["O", 0.6993, 0.5887, 0.9922], ["O", 0.6939, 0.2193, 0.0692], ["O", 0.8959, 0.413, 0.145], ["Hf", 0.4924, 0.3635, 0.5356], ["O", 0.6073, 0.3784, 0.8939], ["O", 0.891, 0.6905, 0.1814], ["Hf", 0.0772, 0.7229, 0.5763], ["O", 0.6296, 0.4174, 0.2046], ["O", 0.3947, 0.5938, 0.1806], ["O", 0.7024, 0.9616, 0.6958], ["Pr", 0.9248, 0.9971, 0.6897], ["O", 0.0832, 0.5419, 0.6687], ["O", 0.3794, 0.8814, 0.8812], ["O", 0.2479, 0.4054, 0.0266], ["O", 0.6674, 0.4296, 0.5063], ["Hf", 0.6897, 0.2048, 0.855], ["Hf", 0.7933, 0.285, 0.5035], ["O", 0.363, 0.8617, 0.1626], ["O", 0.2198, 0.0825, 0.2868], ["Hf", 0.4022, 0.7367, 0.0266], ["Hf", 0.6147, 0.0619, 0.5543], ["Hf", 0.5571, 0.9135, 0.8116], ["O", 0.1176, 0.8415, 0.4339], ["Hf", 0.2982, 0.4375, 0.2087], ["O", 0.0881, 0.2275, 0.1123], ["O", 0.3086, 0.2283, 0.8015], ["O", 0.8207, 0.093, 0.5156], ["O", 0.9386, 0.0912, 0.2712], ["Hf", 0.7349, 0.4114, 0.0458], ["O", 0.8501, 0.3461, 0.9054], ["O", 0.0415, 0.8064, 0.7456], ["O", 0.5859, 0.726, 0.1942], ["Hf", 0.2249, 0.9018, 0.291], ["O", 0.5082, 0.0579, 0.1894]]}, "structure_after_r2scan": {"lattice_angstrom": [[10.454, 0.402, -0.117], [0.402, 10.583, -0.018], [-0.117, -0.018, 10.701]], "sites_fractional": [["Hf", 0.0924, 0.3972, 0.524], ["O", 0.851, 0.111, 0.8587], ["Hf", 0.0738, 0.2081, 0.3046], ["Hf", 0.7445, 0.758, 0.0756], ["O", 0.5897, 0.801, 0.9574], ["Hf", 0.5347, 0.8896, 0.2758], ["Pr", 0.312, 0.137, 0.008], ["O", 0.1211, 0.2001, 0.5054], ["O", 0.5202, 0.679, 0.4488], ["Hf", 0.0464, 0.7142, 0.0539], ["Pr", 0.286, 0.4502, 0.8048], ["O", 0.8945, 0.806, 0.5549], ["Hf", 0.5647, 0.5547, 0.3057], ["O", 0.4439, 0.9728, 0.647], ["O", 0.5612, 0.7445, 0.7021], ["O", 0.8887, 0.8311, 0.9853], ["O", 0.4417, 0.1771, 0.5289], ["O", 0.4291, 0.5966, 0.9043], ["O", 0.421, 0.4441, 0.373], ["Hf", 0.5947, 0.5618, 0.8176], ["O", 0.7253, 0.9056, 0.1964], ["Hf", 0.9414, 0.5318, 0.2873], ["O", 0.6392, 0.2004, 0.3897], ["O", 0.2673, 0.7417, 0.6482], ["O", 0.173, 0.0118, 0.6871], ["Pr", 0.9389, 0.0491, 0.0537], ["Hf", 0.199, 0.8787, 0.8278], ["O", 0.0021, 0.5734, 0.9326], ["O", 0.5406, 0.0908, 0.9037], ["O", 0.9232, 0.3557, 0.6229], ["O", 0.4072, 0.278, 0.1697], ["Hf", 0.2808, 0.1501, 0.6302], ["O", 0.7613, 0.5923, 0.3431], ["O", 0.6513, 0.2457, 0.6472], ["Pr", 0.7282, 0.6709, 0.5468], ["Hf", 0.0568, 0.3934, 0.0207], ["O", 0.11, 0.5505, 0.1618], ["Hf", 0.5848, 0.2108, 0.2081], ["O", 0.3826, 0.8951, 0.4081], ["O", 0.1583, 0.382, 0.333], ["O", 0.0288, 0.5796, 0.4507], ["O", 0.067, 0.8703, 0.1762], ["O", 0.1272, 0.0104, 0.9397], ["O", 0.77, 0.5642, 0.7318], ["O", 0.2177, 0.739, 0.9758], ["Hf", 0.4194, 0.7972, 0.5673], ["Hf", 0.9405, 0.4689, 0.7796], ["O", 0.6431, 0.9098, 0.4416], ["Pr", 0.882, 0.91, 0.3553], ["O", 0.0959, 0.3505, 0.8399], ["O", 0.2771, 0.3617, 0.5918], ["O", 0.9274, 0.3498, 0.3869], ["O", 0.4838, 0.4812, 0.6836], ["O", 0.7033, 0.5815, 0.9935], ["O", 0.7101, 0.2054, 0.06], ["O", 0.9032, 0.4127, 0.1474], ["Hf", 0.4832, 0.3647, 0.5374], ["O", 0.619, 0.377, 0.8842], ["O", 0.8996, 0.6904, 0.1848], ["Hf", 0.0782, 0.7201, 0.5825], ["O", 0.6307, 0.403, 0.2019], ["O", 0.3962, 0.5858, 0.1738], ["O", 0.6872, 0.0008, 0.7166], ["Pr", 0.9338, 0.0028, 0.693], ["O", 0.0901, 0.5386, 0.6739], ["O", 0.3749, 0.903, 0.8992], ["O", 0.2532, 0.3927, 0.0229], ["O", 0.6534, 0.4373, 0.481], ["Hf", 0.676, 0.1918, 0.8417], ["Hf", 0.7899, 0.2892, 0.4977], ["O", 0.3576, 0.857, 0.1711], ["O", 0.2164, 0.0791, 0.2856], ["Hf", 0.4145, 0.7297, 0.0372], ["Hf", 0.614, 0.0681, 0.5482], ["Hf", 0.545, 0.9217, 0.8156], ["O", 0.1131, 0.8346, 0.435], ["Hf", 0.2955, 0.4385, 0.2084], ["O", 0.0905, 0.2209, 0.1096], ["O", 0.324, 0.214, 0.7971], ["O", 0.8214, 0.0918, 0.5199], ["O", 0.9301, 0.1004, 0.2738], ["Hf", 0.7395, 0.4003, 0.0452], ["O", 0.8758, 0.3588, 0.9161], ["O", 0.0419, 0.8051, 0.7519], ["O", 0.5784, 0.7186, 0.1878], ["Hf", 0.2174, 0.9, 0.2938], ["O", 0.5039, 0.0482, 0.1859]]}, "run_times": ["r²SCAN and HSE06 on the channel's crystal in our DFT code (4 atoms): 11 s on 16 vCPUs (Intel Xeon).", "melt, quench and vibrations of the glass with PET-MAD, 6 runs (87 atoms): 1,270 to 1,957 s each on 4 vCPUs (AMD EPYC).", "r²SCAN relaxation of the glass in our DFT code, 6 runs (87 atoms): 166 to 411 s each on 16 vCPUs (AMD EPYC, Intel Xeon).", "levels of the glass in our DFT code, once with HSE06 and twice with dielectric-dependent PBE0, 6 runs (87 atoms): 377 to 955 s each on 16 vCPUs (AMD EPYC, Intel Xeon).", "melt and quench of the insulator on the channel with PET-MAD, 10 runs (293 atoms): 583 to 1,650 s each on 16 vCPUs (AMD EPYC, Intel Xeon).", "r²SCAN relaxation of the stack in our DFT code, 10 runs (383 atoms): 547 to 2,046 s each on 16 vCPUs (AMD EPYC, Intel Xeon)."]}